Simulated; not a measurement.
{"formula": "CaNiO3", "space_group": "P6_3mc", "property": "electronic permittivity and Born charges", "method": {"name": "HSE06 perturbation theory, with the ions held, on the structure from r²SCAN+U (U = 2.4 eV on Ni)", "program": "dft", "known_error": "In our tests of HSE06 on 19 crystals without moments, the electronic permittivity was typically 2% from the measured one, and at worst 35% too low."}, "notes": ["The indices and the reflectance, at normal incidence, hold well below the gap and above the vibrations, and the polarisability is by Clausius and Mossotti's relation. A single permittivity is a mean over directions, and the single index and the reflectance follow from the mean electronic permittivity. The principal indices are listed lowest first, and the birefringence is their spread.", "Tensors have x along a and y in the plane of a and b, and a Born tensor is that of the atom at its site's listed position, with a row for each direction of the field.", "The remaining notes are on the crystal's structure and ground state.", "In a compound of low-spin Fe, Co or Ni without moments, the gap in r²SCAN+U can be too wide as well as too narrow."], "caution": "Some of these results are doubtful; see the notes after them.", "values": {"electronic_permittivity": 5.37, "refractive_index": 2.32, "principal_refractive_indices": [2.04, 2.04, 2.793], "birefringence": 0.753, "reflectance_below_the_gap": 0.158, "electronic_polarisability_Å3_per_formula_unit": 7.95, "electronic_permittivity_tensor": [[4.16, 0, 0], [0, 4.16, 0], [0, 0, 7.8]], "born_charges_e": [{"site": "Ca", "mean": 2.81, "tensor": [[2.92, 0, 0], [0, 2.92, 0], [0, 0, 2.58]]}, {"site": "Ni", "mean": 2.69, "tensor": [[1.22, 0, 0], [0, 1.22, 0], [0, 0, 5.62]]}, {"site": "O", "mean": -1.83, "tensor": [[-1.68, 0.52, 0.24], [0.52, -1.08, -0.14], [0.24, -0.14, -2.73]]}]}, "structure": {"cell": {"a": 5.205, "c": 4.783}, "sites": [["Ca", "2b", "1/3", "2/3", 0], ["Ni", "2a", 0, 0, 0.1343], ["O", "6c", 0.1569, 0.8431, 0.3804]], "relaxed_in": "r²SCAN+U (U = 2.4 eV on Ni)", "starting_structure": "a calculated one from the Materials Project"}, "ground_state": {"method": "r²SCAN+U", "program": "dft", "energy_above_hull_meV_per_atom": 66, "magnetic_order": "none"}, "notes_on_the_results": {"notes": ["The structure's stability wasn't tested in HSE06. In r²SCAN+U a vibration at Γ is imaginary, at 156i cm⁻¹.", "The remaining notes are on the crystal's structure and ground state.", "The crystal's relaxation moved far from the starting structure.", "Another structure of this formula, one from our own calculations in space group P6_322, lies 55 meV per atom below the crystal."]}, "run_times": {"this_property": ["HSE06 single point (10 atoms, 4×4×4 k-mesh): 12 s on 16 vCPUs (AMD EPYC).", "HSE06 DFPT permittivity and Born charges with their ground state (10 atoms, 4×4×4 k-mesh): 2.0 min on 16 vCPUs (AMD EPYC).", "Together these used 35 vCPU-minutes."]}}